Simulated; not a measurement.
{"title": "Selective deposition: the packing of a layer of SiMe₃(NMe₂) [(dimethylamino)trimethylsilane] on hydroxylated monoclinic ZrO₂(-111), with 4.5 bridging OH per nm²", "series": [{"series": "Selective deposition: a layer of SiMe₃(NMe₂) [(dimethylamino)trimethylsilane] on each surface", "what_changes": "the surface"}, {"series": "Selective deposition: a layer of each inhibitor on hydroxylated monoclinic ZrO₂(-111), with 4.5 bridging OH per nm²", "what_changes": "the inhibitor"}], "layer": "a layer of SiC₃H₉ from SiMe₃(NMe₂), held by Si–O bonds, in place of some of the face's H", "equation": "SiMe₃(NMe₂) + H* → SiC₃H₉* + C₂H₇N", "notation": "A star marks what is bound to the surface.", "method": {"slab": "The slab was cut from the bulk crystal, with 3 trilayers, of which the lowest is held. Water was split on it, at places that were sought with the learned potential PET-MAD and ranked in r²SCAN+rVV10. Its back has the same ending, which is held too. For this record DFT relaxed all but the 45 held atoms of the slab's 126 (Zr₃₆H₁₂O₇₈), in a periodic cell of 11.97 by 12.18 Å at 114° (1.33 nm²) that is 27.5 Å high.", "dft": "Plane-wave PAW DFT, with a cutoff of 540 eV (around which the plane waves fade out), the Γ point alone, Gaussian smearing of 0.01 eV and a dipole correction. Each gas is one molecule in a box, at the same cutoff. Structures were converged on r²SCAN+rVV10's own forces, nearly always to 0.04 eV/Å, and to 0.1 unless a doubt says otherwise, by our optimiser, in which a learned potential only chooses the next point. Each energy is then a single point with a search for lower electronic states, magnetic ones included. The values in HSE06-D3(BJ), optB88-vdW, rev-vdW-DF2 and ωB97M-V are such single points on r²SCAN+rVV10's structures, and not those methods' own minima or saddles.", "form": "Its form is the product of a first reaction on the clean face: exchange of its NMe₂ with the face's O–H. Our rule on r²SCAN+rVV10's rates picked it as the likeliest to last, of the forms that were calculated.", "search": "Molecules were added one at a time, from 405 starts in all, which the potential PET-MAD (PET-MAD-S 1.6, learned from r²SCAN without spin), with D3(BJ) added, relaxed and ranked. In that search each took the lowest site that was left, and the earlier ones kept theirs, though DFT may have preferred other sites at each coverage. The best were also annealed from 450 K with a second learned potential. At each listed coverage DFT took a few steps from the best few of each search, and relaxed the lowest. A lower packing may exist."}, "known_errors": ["This method's transition states missed our check against measurements: r²SCAN+rVV10 put 18 of 19, mostly of small molecules on silicon and metals, lower against the gas than experiments do, and was off by 0.38 eV on average (76% of their mean size, or 3.7 decades in a rate at 250 °C), and rev-vdW-DF2 by 0.30 eV (59%). A second check judged r²SCAN+rVV10's mean errors by pass marks that we fixed beforehand. Its measurements are mostly of small molecules, and its desorptions mostly of weakly bound ones, near 200 K. The 55 free-energy barriers to desorption from metals were 22% off, mostly too high, which passes, but is no better than guessing one value for all (rev-vdW-DF2 was 30% off, mostly too low, and misses). Without Au and Ag r²SCAN+rVV10's error is 32%, which would miss. The 31 on bare oxides and graphite were 18% off, which passes (rev-vdW-DF2 was 29% off, and misses). The 20 prefactors of desorption were 1.5 decades off, mostly too high, which only just passes, but is no better than guessing one value for all. The 16 free-energy barriers to a first reaction on metals were 26% off, mostly too low, which misses (rev-vdW-DF2 was 26% off, mostly too low, and misses). The 14 free-energy barriers to a layer's decomposition on metals were 51% off, mostly too high, which misses, and is no better than guessing one value for all (rev-vdW-DF2 was 50% off, and misses). The worst was four times too high, in a perfect layer that left its fragments no free site, and 3 more layers gave no value. The 10 chances that a precursor reacts at a collision were 4.2 decades off, too high in 8, which misses, and is no better than guessing one value for all (rev-vdW-DF2 was 4.0 decades off, too high in 8, and misses). About half of those references are our estimates from the dose that saturates a face, whereas the calculation is for its best site. The 12 chances that H₂ or CH₄ reacts at a collision with a metal were 1.6 decades off, too high in 12, which passes (rev-vdW-DF2 was 1.0 decades off, too high in 10, and passes). The 43 full layers' densities were 27% off, which misses. On metals the outcome was right for 42 of 43 molecules that react on heating, and 18 of 27 that leave whole, which misses. Another 5 of its slowest cases hadn't ended. No rate was checked for a precursor of Mo, Ru or Hf, on a native oxide, or for any precursor on a layer.", "Of 30 random early layers that were searched again, twice as hard and from another seed, 28 (nine on conductors) were compared in r²SCAN+rVV10, as the other two had since been given another form. The full layer's count changed in 10 (36%), by one molecule in seven and by two in three, so its density is rough. At the same coverage the mean energy of adding moved by 0.05 eV on average (4% of its mean size), either way. The first molecule's moved by over 0.1 eV in five, and by 0.69 eV (32%) at most.", "Every OH bridges two Zr, whereas half of those on the like face of HfO₂ are terminal, so the two differ in their sites as well as their cation.", "Every molecule takes one form, that of the first on the clean face, and counts only if it lies about as close to the face as that. Later reactions, such as further bonds to the face or cross-links, are left out, as are the barriers to adding each molecule. The cell holds a whole number of molecules, so the density comes in steps of 0.75 per nm². A real layer has disorder and gaps that so small a cell can't show.", "Energies are electronic ones, extrapolated to no smearing, with no zero-point, thermal or entropy terms and no spin–orbit coupling. They hold for this slab and coverage, and the slab's size wasn't varied for this case.", "These are calculated steps on ideal slabs, and no forecast of whether or where a film grows, even where the methods agree. A rule that we built on such steps called 22 of 50 published cases of selective deposition rightly (44%), where always saying “no selectivity” gets 25."], "coverages": {"about": "An energy of adding is the equation's, for each molecule that was added since the row before, and is negative where that is favourable. Heights are those of each molecule's top atom above the clean face's four highest heavy atoms. The hidden share and the widest opening (a circle's diameter) are of the molecules' van der Waals spheres, seen from straight above. The spacing is the mean distance to the nearest molecule's foot. Charges are Bader's, for each molecule's largest fragment. All but the energies are r²SCAN+rVV10's.", "in_order": [{"molecules": 0, "per_nm2": 0.0, "protons_on_the_face": {"O–H": 6}, "dipole_e_Å": -0.01, "levels_from_the_vacuum_eV": {"highest_filled": -6.53, "lowest_empty": -2.09}}, {"molecules": 1, "per_nm2": 0.8, "energy_of_adding_eV": {"r²SCAN+rVV10": -1.03, "rev-vdW-DF2": -0.87, "optB88-vdW": -1.01, "HSE06-D3(BJ)": -1.18, "ωB97M-V": -1.08}, "bonds_to_the_face": {"Si–O": {"for_each_molecule": 1.0, "mean_Å": 1.63}}, "heights_Å": [3.6], "spacing_Å": 12.0, "hidden_share": 0.25, "widest_opening_Å": 7.5, "charge_e": 0.83, "protons_on_the_face": {"O–H": 5}, "dipole_e_Å": 0.16, "levels_from_the_vacuum_eV": {"highest_filled": -6.3, "lowest_empty": -1.91}}, {"molecules": 2, "per_nm2": 1.5, "bonds_to_the_face": {"Si–O": {"for_each_molecule": 1.0, "mean_Å": 1.63}}, "heights_Å": [3.6, 3.6], "spacing_Å": 6.3, "hidden_share": 0.49, "widest_opening_Å": 6.8, "charge_e": 0.82, "protons_on_the_face": {"O–H": 4}, "dipole_e_Å": 0.17, "levels_from_the_vacuum_eV": {"highest_filled": -6.1, "lowest_empty": -1.89}}, {"molecules": 3, "per_nm2": 2.3, "bonds_to_the_face": {"Si–O": {"for_each_molecule": 1.0, "mean_Å": 1.64}}, "heights_Å": [3.4, 3.9, 4.1], "spacing_Å": 5.2, "hidden_share": 0.69, "widest_opening_Å": 5.7, "charge_e": 0.83, "protons_on_the_face": {"O–H": 3}, "dipole_e_Å": 0.06, "levels_from_the_vacuum_eV": {"highest_filled": -6.29, "lowest_empty": -2.02}}, {"molecules": 4, "per_nm2": 3.0, "is": "the full layer", "bonds_to_the_face": {"Si–O": {"for_each_molecule": 1.0, "mean_Å": 1.64}}, "heights_Å": [3.1, 3.5, 4.0, 4.1], "spacing_Å": 5.2, "hidden_share": 0.92, "widest_opening_Å": 1.2, "charge_e": 0.83, "protons_on_the_face": {"O–H": 2}, "dipole_e_Å": 0.14, "levels_from_the_vacuum_eV": {"highest_filled": -6.2, "lowest_empty": -1.92}}, {"molecules": 5, "per_nm2": 3.8, "is": "one more than the full layer", "bonds_to_the_face": {"Si–O": {"for_each_molecule": 1.0, "mean_Å": 1.64}, "C–Zr": {"for_each_molecule": 0.2, "mean_Å": 2.79}}, "heights_Å": [3.4, 3.4, 4.1, 4.4, 4.4], "spacing_Å": 4.2, "hidden_share": 0.97, "widest_opening_Å": 0.8, "charge_e": 0.83, "protons_on_the_face": {"O–H": 1}, "dipole_e_Å": 0.03, "levels_from_the_vacuum_eV": {"highest_filled": -6.26, "lowest_empty": -2.04}}]}, "full_layer": {"criterion": "By our own criterion the layer is full once further molecules would each gain over 0.5 eV less than the first, on average. That is the least limit that we use.", "molecules": 4, "per_nm2": 3.0, "count_by_each_method_among_the_listed_coverages": {"r²SCAN+rVV10": 4, "rev-vdW-DF2": 4, "optB88-vdW": 4, "HSE06-D3(BJ)": 4, "ωB97M-V": 4}}, "values": [{"quantity": "the energy of adding the first molecule", "eV": {"r²SCAN+rVV10": -1.03, "rev-vdW-DF2": -0.87, "optB88-vdW": -1.01, "HSE06-D3(BJ)": -1.18, "ωB97M-V": -1.08}, "agreement": "The slab's 5 methods with dispersion agree on the sign, and span 0.31 eV, or 30% of r²SCAN+rVV10's value."}, {"quantity": "the mean energy of adding a molecule, up to the full layer", "eV": {"r²SCAN+rVV10": -1.03, "rev-vdW-DF2": -0.89, "optB88-vdW": -1.07, "HSE06-D3(BJ)": -1.23, "ωB97M-V": -1.1}, "agreement": "The slab's 5 methods with dispersion agree on the sign, and span 0.34 eV, or 33% of r²SCAN+rVV10's value."}], "structure": {"about": "The full layer as r²SCAN+rVV10 relaxed it, in Å, without the hydrogens on carbon. The vacuum lies along +z.", "cell_in_the_plane": [[11.97, 0.0], [-4.98, 11.11]], "molecules": ["Si 1.31 6.62 17.76; C 1.42 5.23 19.00; C 1.96 8.22 18.50; C -0.50 6.96 17.41", "Si 6.36 5.86 17.29; C 7.86 5.92 18.41; C 5.11 7.15 17.81; C 5.53 4.18 17.47", "Si -2.77 10.93 17.53; C -0.93 10.98 17.88; C -3.46 12.47 18.33; C -3.51 9.41 18.31", "Si 8.65 1.49 17.63; C 9.83 0.02 17.57; C 9.69 3.06 17.70; C 7.63 1.31 19.19"], "atoms_of_the_face_that_they_are_bonded_to": "O 6.74 6.29 15.74; O -3.06 10.85 15.92; O 7.62 1.52 16.37; O 2.11 6.18 16.41"}, "run_times": ["search for a layer's packing with the learned potential PET-MAD and D3(BJ), 5 runs (139 to 191 atoms): 457 to 622 s each on 32 vCPUs (AMD EPYC).", "r²SCAN+rVV10 relaxation, with the learned potential PET-MAD choosing the steps, 3 runs (126 to 162 atoms): 34 to 143 s each on 16 vCPUs (AMD EPYC).", "r²SCAN+rVV10 single point, with a search for lower electronic states, 8 runs (126 to 186 atoms): 116 to 164 s each on 16 vCPUs (AMD EPYC, Intel Xeon).", "anneals by molecular dynamics, and relaxations with a learned potential, and not DFT, 5 runs (138 to 186 atoms): 44 to 99 s each on one shared H100.", "r²SCAN+rVV10 start of a relaxation, with the learned potential PET-MAD choosing the steps, 25 runs (138 to 186 atoms): 42 to 118 s each on 16 vCPUs (AMD EPYC).", "r²SCAN+rVV10 relaxation of a molecule in the DFT code, with the learned potential PET-MAD choosing the steps, 2 runs (10 to 22 atoms): 32 to 44 s each on 8 vCPUs (AMD EPYC).", "r²SCAN+rVV10 single point of a molecule in the DFT code, with a search for lower electronic states, 2 runs (10 to 22 atoms): 25 to 49 s each on 8 vCPUs (AMD EPYC).", "search for a layer's weakest molecule with the learned potential PET-MAD and D3(BJ) (178 atoms): 88 s on 16 vCPUs (Intel Xeon).", "rev-vdW-DF2 single point, with a search for lower electronic states, 6 runs (126 to 186 atoms): 59 to 80 s each on 16 vCPUs (AMD EPYC).", "optB88-vdW single point, with a search for lower electronic states, 6 runs (126 to 186 atoms): 59 to 80 s each on 16 vCPUs (AMD EPYC).", "HSE06-D3(BJ) single point, with a search for lower electronic states (126 atoms): 24 s on one H100.", "ωB97M-V single point, with a search for lower electronic states, 2 runs (126 to 138 atoms): 45 to 70 s each on one H100.", "HSE06-D3(BJ) single point, with a search for lower electronic states, 5 runs (138 to 186 atoms): 16 to 19 s each on one H200.", "ωB97M-V single point, with a search for lower electronic states, 4 runs (150 to 186 atoms): 44 to 53 s each on one H200.", "rev-vdW-DF2 single point of a molecule in the DFT code, with a search for lower electronic states, 2 runs (10 to 22 atoms): 24 to 26 s each on 8 vCPUs (AMD EPYC).", "optB88-vdW single point of a molecule in the DFT code, with a search for lower electronic states, 2 runs (10 to 22 atoms): 25 to 27 s each on 8 vCPUs (AMD EPYC).", "HSE06-D3(BJ) single point of a molecule in the DFT code, with a search for lower electronic states (22 atoms): 11 s on one H200.", "ωB97M-V single point of a molecule in the DFT code, with a search for lower electronic states (22 atoms): 22 s on one H200.", "HSE06-D3(BJ) single point of a molecule in the DFT code, with a search for lower electronic states (10 atoms): 34 s on 8 vCPUs (AMD EPYC).", "ωB97M-V single point of a molecule in the DFT code, with a search for lower electronic states (10 atoms): 82 s on 8 vCPUs (AMD EPYC)."]}